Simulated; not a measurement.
{"formula": "BaRh3Si2", "space_group": "Imma", "property": "orbital make-up of the electronic states", "method": {"name": "r²SCAN, with Löwdin's projections of the states", "program": "our DFT code", "known_error": "In our tests on 61 crystals, our DFT code and VASP agreed within 0.05 eV on a centre and 1 point on a share nine times in ten, but another choice of orbitals often changes a share by 10 to 60% of itself, and typically moves a centre by 0.1 eV, or by 0.3 for an early metal's d and 0.7 for a metal's p."}, "notes": ["Our DFT code projects the states on free atoms' orbitals, made orthogonal by Löwdin's method, and our own script averages over energy, so counts and shares are approximate.", "A shell's centre is the mean energy of the middle 80% of its filled states, over all its element's atoms, and its marks are the means around their 10% and 90% points. Its count includes its share of the bonds, so a formally empty shell has one too.", "Energies are from the Fermi level, and states are counted down to −12 eV, or −17 for Ba 5p and Si 3p. A shell may have gaps between its marks, so its centre is a mean and needn't be a level. Weight in a distant band can pull a mark far out, and the centre too.", "Densities of states are of both spins, and are converged to about 5%, except beside narrow peaks and in dips. Those at the Fermi level are averaged over about 0.1 eV, so beside a steep edge they take in its tail.", "The rest of the states lies in shells that aren't named, such as most elements' outer s, or in no orbital, as between the atoms. Most metals' empty p shells aren't projected on, so their neighbours' counts and shares take in part of that weight.", "The empty d shell of Ba is projected on for the shares, and not for the counts.", "The d shell of Ba is wide enough to take in part of the neighbours' states, so its weight at the Fermi level can be too high.", "These states are calculated without spin–orbit coupling, which would split Ba 5p."], "caution": "The crystal's structure or ground state is in some doubt; see the notes after the results.", "values": {"filled_shells": {"Ba 5p": {"electrons_per_atom": 5.9, "centre_eV": -13.02, "lower_mark_eV": -13.6, "upper_mark_eV": -10.7}, "Rh 4d": {"electrons_per_atom": 8.5, "centre_eV": -2.57, "lower_mark_eV": -4.9, "upper_mark_eV": -1.1}, "Si 3p": {"electrons_per_atom": 2.8, "centre_eV": -3.76, "lower_mark_eV": -6.6, "upper_mark_eV": -0.8}}, "states_at_the_fermi_level_per_eV_per_atom": 0.33, "mean_states_per_eV_per_atom_in_ranges_from_the_fermi_level": {"−1.5 to 0 eV": 0.86, "−0.3 to 0 eV": 0.38, "0 to 0.3 eV": 0.32, "0 to 1.5 eV": 0.33}, "shares_at_the_fermi_level_percent": {"Rh 4d": 51, "Si 3p": 29, "Ba 5d": 7, "the rest": 13}, "states_at_the_fermi_level_per_eV_per_atom_of_its_element": {"Ba 5d": 0.15, "Rh 4d": 0.34, "Si 3p": 0.28}}, "structure": {"cell": {"a": 7.026, "b": 10.118, "c": 5.785}, "sites": [["Ba", "4e", 0, 0.25, 0.7236], ["Rh", "4c", 0.25, 0.25, 0.25], ["Rh", "8f", 0.2814, 0, 0], ["Si", "8h", 0, 0.077, 0.2053]], "relaxed_in": "r²SCAN", "starting_structure": "a calculated one, made by putting other elements into a structure from the Materials Project or the Crystallography Open Database and relaxing it with the learned potential PET-OMat"}, "ground_state": {"method": "r²SCAN", "program": "our DFT code", "energy_above_hull_meV_per_atom": 0, "magnetic_order": "none"}, "notes_on_the_results": {"notes": ["Within 1.5 eV of the Fermi level the density of states, per eV and atom and averaged over about 0.1 eV, is highest (2.02) at −1.30 eV. It stays above half of that from −2.73 to −1.07 eV, which reaches beyond those 1.5 eV. Within 1.5 eV of the Fermi level it is lowest (0.10) at +0.70 eV.", "The remaining notes are on the crystal's structure and ground state.", "Learned potentials relaxed some other structures of this formula and put them higher, and DFT didn't calculate them, so one may still be lower."]}, "run_times": {"this_property": ["Our DFT code, r²SCAN single point with density of states, 2 runs (12 atoms, 8×8×8 k-mesh, 15×15×15 k-mesh for the density of states): 47 to 68 s each on 16 vCPUs.", "Of these, the runs added for the analysis of the shells (methods run: r²SCAN) used 18 vCPU-minutes.", "Of these, the runs added for the analysis of the Fermi level (methods run: r²SCAN) used 13 vCPU-minutes.", "A calculation may also rest on runs that weren't added for it."]}}